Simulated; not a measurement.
{"formula": "BaHf(PO4)2", "space_group": "P-3m1", "property": "band gap under pressure", "method": {"name": "r²SCAN, from cells of slightly less and more volume with the shape and atoms relaxed, at 0 K", "program": "dft", "known_error": "In our tests of r²SCAN on nine mostly stiff crystals without moments, the gap's dE/d ln V was on average 1.0 eV from the measured one and its dE/dP 7 meV per GPa, though a soft crystal's error per GPa can be many times that."}, "notes": ["The slopes leave out spin–orbit coupling, which can change them.", "The remaining notes are on the crystal's structure and ground state.", "The gap in r²SCAN is typically 20 to 30% too narrow, by our tests."], "caution": "Some of these results are doubtful; see the notes after them.", "structure": {"cell": {"a": 5.263, "c": 7.517}, "sites": [["Ba", "1a", 0, 0, 0], ["Hf", "1b", 0, 0, 0.5], ["P", "2d", "1/3", "2/3", 0.256], ["O", "2d", "1/3", "2/3", 0.0559], ["O", "6i", 0.1752, 0.8248, 0.3292]], "relaxed_in": "r²SCAN", "starting_structure": "a calculated one from the Materials Cloud three-dimensional crystals database, as copied in the data set Massive Atomic Diversity"}, "values": {"gap_slope_with_pressure_meV_per_GPa": null, "gap_slope_with_log_volume_eV": null, "least_direct_gap_slope_with_log_volume_eV": 0.57, "hydrostatic_bulk_modulus_GPa": 65.6}, "ground_state": {"method": "r²SCAN", "program": "dft", "energy_above_hull_meV_per_atom": 8, "band_gap_eV": 5.11, "band_gap_with_spin_orbit_eV": 5.09, "magnetic_order": "none"}, "notes_on_the_results": {"notes": ["With 2% less and more volume (steps of 0.02 in ln V), and the shape and atoms relaxed, the pressure changes by +1.40 and −1.23 GPa, which is a bulk modulus of 65.6 GPa. Each 1% of volume changes a by 0.17% and c by 0.66%.", "The r²SCAN gap changes by −18 meV when squeezed and by +6 meV when stretched. Those make no single slope, as the top of the valence bands moves to another k-point when stretched. The squeezed side alone gives a dE/d ln V of 0.91 eV and the stretched side 0.29, and neither counts as a result.", "The least direct gap changes by −13 meV when squeezed and by +10 meV when stretched, so its dE/d ln V is 0.57 eV and its dE/dP is −8.7 meV per GPa.", "A slope of under 1 eV in the volume is within the method's error, so even its sign is unsure.", "The remaining notes are on the crystal's structure and ground state.", "The crystal lies 8 meV per atom above another structure of this formula, one from the Materials Project in space group C2/m."]}, "run_times": {"this_property": ["r²SCAN relaxation in a fixed cell, 5 runs (12 atoms, 240 k-points): from 6 s (1 step) to 10 s (4 steps) on 16 vCPUs (AMD EPYC), summing to 38 s.", "r²SCAN single point with band energies, 3 runs (12 atoms, 75 k-points): from 12 s (bands at 26 k-points) to 13 s (bands at 25 k-points) on 4 vCPUs (AMD EPYC), summing to 38 s.", "Together these used 13 vCPU-minutes."]}}